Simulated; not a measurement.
{"formula": "AsP2", "space_group": "C2/m", "property": "orbital make-up of the electronic states", "method": {"name": "r²SCAN+rVV10, with Löwdin's projections of the states", "program": "our DFT code", "known_error": "In our tests on 61 crystals, our DFT code and VASP agreed within 0.05 eV on a centre and 1 point on a share nine times in ten, but another choice of orbitals often changes a share by 10 to 60% of itself, and typically moves a centre by 0.1 eV, or by 0.3 for an early metal's d and 0.7 for a metal's p."}, "notes": ["Our DFT code projects the states on free atoms' orbitals, made orthogonal by Löwdin's method, and our own script averages over energy, so counts and shares are approximate.", "A shell's centre is the mean energy of the middle 80% of its filled states, over all its element's atoms, and its marks are the means around their 10% and 90% points. Its count includes its share of the bonds, so a formally empty shell has one too.", "Energies are from the Fermi level, and states are counted down to −17 eV. A shell may have gaps between its marks, so its centre is a mean and needn't be a level. Weight in a distant band can pull a mark far out, and the centre too.", "Densities of states are of both spins, and are converged to about 5%, except beside narrow peaks and in dips. Those at the Fermi level are averaged over about 0.1 eV, so beside a steep edge they take in its tail.", "The rest of the states lies in shells that aren't named, such as most elements' outer s, or in no orbital, as between the atoms."], "structure": {"cell": {"a": 13.883, "b": 3.142, "c": 8.013, "beta": 127.44}, "sites": [["As", "4i", 0.111, 0, 0.1006], ["P", "4i", 0.1162, 0, 0.8132], ["P", "4i", 0.4809, 0, 0.618]], "relaxed_in": "r²SCAN+rVV10", "starting_structure": "a calculated one from the Alexandria database"}, "values": {"filled_shells": {"As 4s": {"electrons_per_atom": 1.8, "centre_eV": -10.11, "lower_mark_eV": -13.3, "upper_mark_eV": -4.2}, "As 4p": {"electrons_per_atom": 3.1, "centre_eV": -2.84, "lower_mark_eV": -8.1, "upper_mark_eV": -0.8}, "P 3p": {"electrons_per_atom": 3.3, "centre_eV": -4.01, "lower_mark_eV": -10.6, "upper_mark_eV": -0.9}}, "states_at_the_fermi_level_per_eV_per_atom": 0.11, "mean_states_per_eV_per_atom_in_ranges_from_the_fermi_level": {"−1.5 to 0 eV": 0.55, "−0.3 to 0 eV": 0.21, "0 to 0.3 eV": 0.11, "0 to 1.5 eV": 0.096}, "shares_at_the_fermi_level_percent": {"As 4p": 67, "P 3p": 22, "As 4s": 3, "the rest": 8}, "states_at_the_fermi_level_per_eV_per_atom_of_its_element": {"As 4s": 0.011, "As 4p": 0.22, "P 3p": 0.036}}, "ground_state": {"method": "r²SCAN+rVV10", "program": "our DFT code", "energy_above_hull_meV_per_atom": 123, "magnetic_order": "none"}, "notes_on_the_results": {"notes": ["Within 1.5 eV of the Fermi level the density of states, per eV and atom and averaged over about 0.1 eV, is highest (0.79) at −1.40 eV. Within 1.5 eV of the Fermi level it is lowest (0.089) at +1.30 eV."]}, "run_times": {"this_property": ["Our DFT code, r²SCAN+rVV10 single point with density of states (6 atoms, 12×12×12 k-mesh, 22×22×22 k-mesh for the density of states): 58 s on 16 vCPUs (AMD EPYC)."]}}